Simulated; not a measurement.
{"formula": "BiNiV2O8", "space_group": "P-3m1", "property": "effective masses", "method": {"name": "r²SCAN+U without spin–orbit coupling or phonons, as the bare bands' conductivity masses, averaged over each edge's carriers at 300 K", "program": "The DFT code and BoltzTraP2 26.3.1"}, "notes": ["A carrier's mass is the harmonic mean over directions.", "The distance to the next band is the least at one k-point, among the states within 0.1 eV of the edge.", "A density-of-states mass is that of one band with both spins which would hold as many carriers.", "The moments are held in their order, which a real crystal may have lost at 300 K. Another order, even of nearly the same energy, can halve or double a heavy mass.", "These masses can depend strongly on the U, and with the same U two codes differed by a quarter in one of our tests. Real carriers in such a crystal may hop as small polarons, which are left out.", "The remaining notes are on the crystal's structure and ground state.", "In our tests on oxides of divalent Mn or Ni, the gap in r²SCAN with a U was mostly too narrow, by up to 1.8 eV.", "r²SCAN+U can choose the wrong magnetic order, or give one to a crystal that really has none."], "caution": "Some of these results are doubtful; see the notes after them.", "structure": {"cell": {"a": 5.649, "c": 5.991}, "sites": [["Bi", "1a", 0, 0, 0], ["Ni", "1b", 0, 0, 0.5], ["V", "2d", "1/3", "2/3", 0.203], ["O", "2d", "1/3", "2/3", 0.9351], ["O", "6i", 0.1596, 0.8404, 0.2797]], "relaxed_in": "r²SCAN+U (U = 2.4 eV on Ni and 1 eV on V)", "starting_structure": "a calculated one from the Alexandria database"}, "values": {"electron_mass_mₑ": 5.4, "electron_masses_by_direction_mₑ": {"in the ab plane": 16, "along c": 2.3}, "electron_density_of_states_mass_mₑ": 4.1, "effective_density_of_conduction_states_at_300_K_per_cm3": 2.1e+20, "conduction_bottom_at": "Γ", "distance_to_the_next_conduction_band_of_its_spin_eV": 2.57, "distance_to_the_conduction_bottom_of_the_other_spin_eV": 2.68, "hole_mass_mₑ": 4.4, "hole_masses_by_direction_mₑ": {"in the ab plane": 17, "along c": 1.8}, "hole_density_of_states_mass_mₑ": 5.1, "effective_density_of_valence_states_at_300_K_per_cm3": 2.9e+20, "valence_top_at": "H", "distance_to_the_next_valence_band_of_its_spin_eV": 0.68, "distance_to_the_valence_top_of_the_other_spin_eV": 0.6}, "ground_state": {"method": "r²SCAN+U", "program": "dft", "energy_above_hull_meV_per_atom": 142, "magnetic_order": "ferromagnetic"}, "notes_on_the_results": {"notes": ["The gap of these bands, 0.23 eV, is well under HSE06's, 0.94, but HSE06 can overstate the gaps of such compounds, so either may be the nearer.", "The real crystal may be a metal, without these band edges."], "on_the_method": {"known_error": "We have no test on magnets or on bands as narrow as its electrons' and holes', whose masses depend strongly on the functional and the U, and whose real carriers often hop as small polarons."}}, "run_times": {"this_property": ["r²SCAN+U single point with band energies, 4 runs (12 atoms, 336 k-points, spin-polarised): from 12 s (bands at 55 k-points) to 24 s (bands at 264 k-points) on 16 vCPUs (AMD EPYC), summing to 74 s.", "BoltzTraP2, band interpolation and Boltzmann transport (12 atoms, 2 bands, 279 irreducible k-points): 4 s on 4 vCPUs (AMD EPYC).", "Together these used 20 vCPU-minutes."]}}